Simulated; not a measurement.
{"formula": "TlAgTe", "space_group": "Pnma", "property": "self-trapping of a carrier as a small polaron", "of": {"carrier": "electron"}, "method": {"name": "r²SCAN+rVV10 supercell at one k-point, searched from several distortions in PBEsol, with the carrier's self-interaction avoided by taking its energy from an orbital of the distorted, neutral cell and its forces from a run with a twentieth of it", "program": "VASP 6.6.1, with our DFT code for the permittivities", "known_error": "In 34 cases in oxides and halides, of which only three were free holes, it agreed with measurement on whether a carrier traps itself."}, "notes": ["A starting distortion around a single atom was calculated for Tl and Ag, and for no other element.", "The values leave out spin–orbit coupling.", "The remaining notes are on the crystal's structure and ground state.", "r²SCAN+rVV10 puts Cu's and Ag's filled d levels too high, so such a compound's gap is typically 0.6 to 1.1 eV too narrow, and can close.", "With spin–orbit coupling a gap in r²SCAN+rVV10 is usually too narrow, so it needn't be nearer the real one than the gap without."], "structure": {"cell": {"a": 8.696, "b": 4.885, "c": 7.823}, "sites": [["Tl", "4c", 0.0144, 0.25, 0.1761], ["Ag", "4c", 0.335, 0.25, 0.916], ["Te", "4c", 0.1842, 0.25, 0.6013]], "relaxed_in": "r²SCAN+rVV10", "starting_structure": "a measured one from the Crystallography Open Database"}, "values": {"trapping_energy_eV": 0.0}, "ground_state": {"method": "r²SCAN+rVV10", "program": "our DFT code", "energy_above_hull_meV_per_atom": 0, "magnetic_order": "none"}, "repeats": [{"of": "the study of self-trapping", "report": ["Self-trapping wasn't repeated, since no localised state was found."]}], "notes_on_the_results": {"notes": ["The supercell has 48 atoms, and its images lie 11.7 Å apart. In that cell, at one mean-value k-point, away from Γ, VASP relaxed four starting distortions with PBEsol, in which none bound the electron, and then the likeliest of them with r²SCAN+rVV10. In r²SCAN+rVV10, at that k-point, the undistorted cell's lowest empty orbital is 48% on Tl, 27% on Ag and 25% on Te, counting only what lies within spheres about the atoms, which would miss much of it if it is s-like.", "No self-trapped electron was found. From the likeliest starting structure it spread too far to count as localised in both functionals, even when the forces that it exerts on the atoms were artificially increased. So the trapping energy is given as 0. A large polaron, wider than the cell, isn't ruled out."]}, "run_times": {"this_property": ["Our DFT code, r²SCAN single point, 2 runs (12 atoms): 9 s (45 k-points) and 13 s (128 k-points) on 4 vCPUs (Intel Xeon 6975P-C).", "Our DFT code, r²SCAN single point with band energies, 5 runs (12 atoms, 72 k-points): from 12 s (bands at 10 k-points) to 38 s (bands at 87 k-points) on 4 vCPUs, summing to 1.9 min.", "Our DFT code, r²SCAN DFPT Γ-point phonons, permittivity and Born charges with their ground state (12 atoms, 72 k-points, 270-point k-mesh for the density and further k-points of its own for the field's response): 3.3 min on 16 vCPUs (AMD EPYC)."]}}